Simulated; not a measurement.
{"formula": "C10H13N2O7Re", "space_group": "P-1", "property": "refractive index and optical absorption", "method": {"name": "r²SCAN+rVV10 by independent particles, moved to HSE06's gap, without excitons, local fields, phonons or spin–orbit coupling", "program": "dft", "known_error": "In our tests on three crystals of molecules or rare-gas atoms the refractive index was 6 to 9% too high, partly because their relaxed cells are denser than the measured ones."}, "notes": ["If p, d or f levels of Re form a band edge, spin–orbit coupling mixes them, which can brighten a weak or forbidden transition, though not one that parity forbids.", "The onsets rest on HSE06's gap, which is too narrow in such crystals, and leave out excitons, which lower a real edge and so take back much of that error, or reverse it. In our two tests, that gap lay 0.3 and 0.4 eV above the measured edge of absorption.", "Coordinates of k are in the reciprocal axes of the conventional cell.", "The remaining notes are on the crystal's structure and ground state.", "In a crystal of molecules, the gap in r²SCAN+rVV10 was typically 35 to 45% narrower than by G₀W₀ in our tests."], "caution": "Some of these results are doubtful; see the notes after them.", "structure": {"cell": {"a": 6.664, "b": 8.412, "c": 11.411, "alpha": 86.71, "beta": 78.27, "gamma": 84.77}, "sites": [["N", "2i", 0.1257, 0.1182, 0.0871], ["N", "2i", 0.2453, 0.1726, 0.2949], ["H", "2i", -0.0229, 0.1474, 0.0789], ["H", "2i", 0.1209, 0.3623, 0.1221], ["H", "2i", 0.1413, 0.4336, 0.4543], ["H", "2i", 0.129, 0.2575, 0.3237], ["H", "2i", 0.1956, 0.0534, 0.0137], ["H", "2i", 0.2707, 0.3896, 0.7742], ["H", "2i", 0.231, 0.6896, 0.7608], ["H", "2i", 0.3224, 0.2953, 0.0043], ["H", "2i", 0.3289, 0.1521, 0.3605], ["H", "2i", 0.3486, 0.4779, 0.2246], ["H", "2i", 0.4743, 0.3901, 0.6472], ["H", "2i", 0.4347, 0.688, 0.6363], ["H", "2i", 0.4473, 0.5744, 0.8943], ["Re", "2i", 0.1418, 0.9497, 0.2423], ["C", "2i", 0.1416, 0.0276, 0.6844], ["C", "2i", 0.0948, 0.7674, 0.1632], ["C", "2i", 0.1793, 0.4643, 0.6121], ["C", "2i", 0.1828, 0.8271, 0.3817], ["C", "2i", 0.233, 0.2626, 0.0923], ["C", "2i", 0.333, 0.4553, 0.6913], ["C", "2i", 0.3748, 0.6239, 0.7202], ["C", "2i", 0.3768, 0.2331, 0.1824], ["C", "2i", 0.4701, 0.9076, 0.8631], ["C", "2i", 0.4741, 0.3867, 0.1952], ["O", "2i", 0.0028, 0.5272, 0.6425], ["O", "2i", 0.0692, 0.6597, 0.1103], ["O", "2i", 0.2463, 0.4047, 0.5062], ["O", "2i", 0.2009, 0.7586, 0.4708], ["O", "2i", 0.3137, 0.0146, 0.637], ["O", "2i", 0.2955, 0.8833, 0.9187], ["O", "2i", 0.4592, 0.9546, 0.1545]], "relaxed_in": "r²SCAN+rVV10", "starting_structure": "a measured one from the Crystallography Open Database"}, "values": {"refractive_index_at_long_wavelengths": 1.78, "electronic_permittivity": 3.18, "refractive_index_at_589_nm": 1.82, "refractive_index_at_589_nm_by_polarisation": {"at 25° from b": 1.77, "at 34° from a": 1.84, "at 52° from c": 1.86}, "birefringence_at_long_wavelengths": 0.073, "birefringence_at_589_nm": 0.084, "abbe_number": 27, "onset_of_direct_absorption_at_1_per_μm_eV": 4.83, "onset_above_band_gap_eV": 0.03, "onset_of_direct_absorption_at_10_per_μm_eV": 4.9, "direct_absorption_at_589_nm_per_μm": 0, "efficiency_of_an_ideal_solar_cell_0.5_μm_thick_by_direct_absorption_percent": 0.0}, "ground_state": {"method": "r²SCAN+rVV10", "program": "dft", "energy_above_hull_meV_per_atom": 136, "magnetic_order": "none"}, "notes_on_the_results": {"notes": ["Every transition is moved up by 0.87 eV, which makes the least direct gap 4.83 eV, as in HSE06. The band gap in HSE06 is 4.80 eV, and without phonons nothing is absorbed between the two.", "The transition across r²SCAN+rVV10's least direct gap, at the zone-boundary point k = (0.5, 0, 0), is weak: its Kane energy 2|p|²/m is 0.22 eV, as a mean over polarisations. The first transition at that point whose mean Kane energy is 1 eV or more lies 0.27 eV higher. But absorption is strong just above that gap, so the transition across the least direct gap doesn't describe the edge.", "The polarisations' onsets lie close together: their spread, from where one reaches 1 per μm to where all do, is 0.05 eV.", "Up to 12 eV, the mean ε₂, smoothed by 0.1 eV, has 5 peaks, of which the lowest in energy and the most prominent are 4.2 at 5.4 eV, 3.5 at 6.1 eV, 4.5 at 6.9 eV and 2.2 at 7.9 eV.", "Spin–orbit coupling, which is left out, narrows the least direct gap by 0.12 eV, and may move the onsets by as much.", "The remaining notes are on the crystal's structure and ground state.", "The crystal's relaxation moved far from the starting structure.", "Its volume ends 7% smaller than in the measured structure from which it began. The calculation leaves out thermal and zero-point expansion."]}, "run_times": {"this_property": ["HSE06 single point with band energies (66 atoms, 12 k-points, bands at 6 k-points): 40 s on 32 vCPUs (Intel Xeon).", "r²SCAN+rVV10 single point with independent-particle optics (66 atoms, 30 k-points, 285 bands, k·p interpolation between the k-points): 1.8 min on 16 vCPUs (Intel Xeon).", "r²SCAN+rVV10 single point with independent-particle optics (66 atoms, 30 k-points, 1 k-point for the optics, 108 empty bands): 56 s on 16 vCPUs (Intel Xeon).", "Together these used 65 vCPU-minutes."]}}